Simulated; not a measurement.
{"guest": "P", "face": "CoSi₂(110)", "about": "P on the face and between the atoms under it. That bears on whether it gathers at the face of a growing film of CoSi2, or is buried in it. The face was cut from the crystal with a = 5.35 Å, with Co and Si outermost.", "coverage": "1 P atom in the cell, or 1.2 on each nm²", "method": "Plane-wave PAW DFT in VASP 6.6.1, with its usual datasets at 450 eV. rev-vdW-DF2 made the structures, from the proposals of the learned potential PET-MAD. RPBE, BEEF-vdW and r²SCAN+rVV10 are single points on those, with all lengths scaled to each one's own lattice. The face is an ideal one, in a small cell with no other defect, and energies are electronic unless they say otherwise. The slab is Co24Si48, 9.5 Å thick with its lowest 24 atoms held, in a cell of 0.81 nm² by 23 Å. Its k-mesh is 2×2 shifted for structures and 4×4 shifted for energies, which are extrapolated from a Gaussian smearing of 0.2 eV, and have a dipole correction. The slab's runs have no spin, and each state was tested for a magnet from one start in rev-vdW-DF2. Against rev-vdW-DF2's, lengths are +0.7% in RPBE, +0.2% in BEEF-vdW, -0.7% in r²SCAN+rVV10. A depth is measured from the surface that a ball of radius 4 Å traces as it rolls over the film's nuclei. An atom is on the face where that is negative, shallow down to 2.15 Å, and deep from there to 4.3 Å.", "search": "PET-MAD relaxed 102 starts of the atom, on the face and under it, and found 13 minima that leave the other atoms on their sites. DFT relaxed the lowest few of each zone. A zone's state is the lowest that ended there. Any structure in which whole planes of the film had slid was set aside, even if lower, since these values are for the unfaulted film. PET-MAD then tried 96 bands between near minima, and 48 pushes of the atom. A top is the highest saddle that DFT converged on the lowest route that was found between two states, and was followed down on both sides. A route may begin at any site on the face whose depth is less than −0.8 Å, since moves along the face are taken to be easier. A lower state or route may exist, and a hop this near the face needn't have the bulk's barrier. Last, as a test, each buried state with a film atom over 0.6 Å off its clean site was shaken at random, by about 0.08 Å an atom, and relaxed again. One such shake can miss an unstable state.", "known_errors": ["Our check against measurements, mostly quoted ones, had only lone atoms in pure metals, with no halogen and only two on a lattice site. It added the interstitials' zero-point energies. For the deepest H's energy against the enthalpy of solution in the bulk, in 14 cases (H), rev-vdW-DF2 was off by a mean 0.11 eV (24% of their mean size), and by 21% in the changes between them, which met our mark. The first figure is 42% in RPBE, 52% in BEEF-vdW and 23% in r²SCAN+rVV10. For the face's state against the deepest, beside the enthalpy of segregation, in 15 cases (C, S, Si and H), rev-vdW-DF2 was off by a mean 0.29 eV (23% of their mean size), and by 56% in the changes between them, which missed our mark. The first figure is 25% in RPBE, 25% in BEEF-vdW and 30% in r²SCAN+rVV10. Those on a lattice site were off by 0.70 eV (50%) and 0.75 eV (79%), against measurements that we had marked beforehand as weak.", "For the barriers against measured ones, most of which are of diffusion in the bulk and were set beside the inner hop's, in 15 cases (C, H, N and O), rev-vdW-DF2 was off by a mean 0.24 eV (18% of their mean size), and by 34% in the changes between them, which missed our mark. The first figure is 17% in RPBE, 19% in BEEF-vdW and 19% in r²SCAN+rVV10.", "In random samples, the differences between a case's states and tops moved by a mean 0.01 eV (1% of their mean size) and at most 0.10 eV, in 174 cases, with two more k-points each way in rev-vdW-DF2. Lone atoms' formation energies then moved by a mean 0.01 eV (1% of their mean size) and at most 0.14 eV, in 171 cases. The Bader charges' grid wasn't tested.", "Our DFT code, a second code with its own datasets, differed on the energies between states and tops by a mean 0.02 eV (1% of their mean size) and at most 0.14 eV, in 122 cases, and in r²SCAN+rVV10 by a mean 0.02 eV (1% of their mean size) and at most 0.15 eV, in 122 cases. It didn't repeat the formation energies.", "On lattice sites, a larger slab moved those differences in rev-vdW-DF2 by a mean 0.11 eV (13% of their mean size) and at most 0.53 eV, in 18 cases, and the formation energies by a mean 0.09 eV (5% of their mean size) and at most 0.59 eV, in 20 cases.", "Between the atoms, a larger slab moved those differences in rev-vdW-DF2 by a mean 0.08 eV (4% of their mean size) and at most 0.37 eV, in 9 cases, and the formation energies by a mean 0.05 eV (4% of their mean size) and at most 0.20 eV, in 9 cases.", "With three times the starts, on the same potential, 1 of 119 states and 1 of 15 tops were new or over 0.05 eV lower."], "states": {"on the face": {"formation_energy_eV": {"from": "PH3 less 3/2 H2, in the gas", "rev-vdW-DF2": -0.99, "RPBE": -0.68, "BEEF-vdW": -0.97, "r²SCAN+rVV10": -1.07, "range": "0.39 eV, 42% of their mean size", "signs": "agree"}, "in_rev-vdW-DF2": {"depth_Å": -1.92, "height_over_the_clean_face's_outermost_atoms_Å": 1.58, "nearest_neighbours_Å": {"Si": [2.24, 2.24], "Co": [2.39, 2.39]}, "bader_charge_e": -0.73, "largest_move_of_a_film_atom_Å": 0.23, "strain_energy_of_the_film_without_its_guests_on_the_structures_mesh_eV": 0.21, "wavenumbers_cm-1": "176 238 349", "it_and_its_neighbours_Å": "P 0.00 0.00 1.58; Si 0.90 1.28 -0.02; Si -0.90 -1.28 -0.02; Co 1.50 -1.06 0.06; Co -1.50 1.06 0.06"}}, "shallow": {"formation_energy_eV": {"from": "PH3 less 3/2 H2, in the gas", "rev-vdW-DF2": 2.33, "RPBE": 2.61, "BEEF-vdW": 2.25, "r²SCAN+rVV10": 2.71, "range": "0.46 eV, 19% of their mean size", "signs": "agree"}, "energy_over_that_on_the_face_eV": {"rev-vdW-DF2": 3.32, "RPBE": 3.29, "BEEF-vdW": 3.23, "r²SCAN+rVV10": 3.77, "range": "0.54 eV, 16% of their mean size", "signs": "agree"}, "in_rev-vdW-DF2": {"depth_Å": 2.05, "height_over_the_clean_face's_outermost_atoms_Å": -2.18, "nearest_neighbours_Å": {"Co": [2.22, 2.29, 2.29], "Si": [2.25, 2.41, 2.41, 2.48, 2.53, 2.61, 2.61]}, "bader_charge_e": -0.79, "largest_move_of_a_film_atom_Å": 0.37, "strain_energy_of_the_film_without_its_guests_on_the_structures_mesh_eV": 1.58, "wavenumbers_cm-1": "302 313 354", "it_and_its_neighbours_Å": "P 0.00 0.00 -2.18; Co -1.27 -1.80 -1.91; Si -0.71 -1.01 -4.06; Co -1.26 1.25 -3.63; Co 1.60 -0.77 -3.63; Si -2.31 0.36 -1.62; Si 1.11 -2.06 -1.62; Si 1.09 1.54 -3.79; Si 0.85 1.21 -0.12; Si -0.59 2.50 -1.72; Si 2.56 0.28 -1.72"}}, "deep": {"formation_energy_eV": {"from": "PH3 less 3/2 H2, in the gas", "rev-vdW-DF2": 2.22, "RPBE": 2.54, "BEEF-vdW": 2.18, "r²SCAN+rVV10": 2.63, "range": "0.45 eV, 19% of their mean size", "signs": "agree"}, "energy_over_that_on_the_face_eV": {"rev-vdW-DF2": 3.21, "RPBE": 3.22, "BEEF-vdW": 3.15, "r²SCAN+rVV10": 3.7, "range": "0.55 eV, 17% of their mean size", "signs": "agree"}, "in_rev-vdW-DF2": {"depth_Å": 2.6, "height_over_the_clean_face's_outermost_atoms_Å": -3.17, "nearest_neighbours_Å": {"Co": [2.21, 2.21, 2.22], "Si": [2.23, 2.39, 2.39, 2.47, 2.65, 2.65]}, "bader_charge_e": -0.83, "largest_move_of_a_film_atom_Å": 0.66, "strain_energy_of_the_film_without_its_guests_on_the_structures_mesh_eV": 1.43, "wavenumbers_cm-1": "297 357 370", "it_and_its_neighbours_Å": "P 0.00 0.00 -3.17; Co -1.67 0.73 -1.92; Co 1.24 -1.34 -1.92; Co 1.25 1.76 -3.69; Si 0.65 0.92 -1.25; Si 2.24 -0.44 -3.88; Si -1.16 1.97 -3.88; Si -1.15 -1.63 -1.70; Si 0.50 -2.53 -3.80; Si -2.55 -0.37 -3.80"}}}, "barriers": {"rates": "By transition-state theory for one atom, at kT/h over the highest in free energy of the top and the two states, with no tunnelling or count of equivalent paths. Only that atom vibrates, harmonically and as in rev-vdW-DF2, with modes under 50 cm⁻¹ raised to that. At a top it has the two modes across its own motion.", "°C": [200, 300, 400], "from the face to the shallow state": {"route": "PET-MAD's route has 4 saddles, of which DFT tried the highest 1.", "inward": {"barrier_eV": {"rev-vdW-DF2": 3.4, "RPBE": 3.41, "BEEF-vdW": 3.33, "r²SCAN+rVV10": 3.9, "range": "0.57 eV, 16% of their mean size"}, "rev-vdW-DF2_zero_point_change_to_the_top_eV": -0.01, "rev-vdW-DF2_prefactor_at_300_°C_per_s": "3.6e+12", "log10_rate_constant_per_s": {"rev-vdW-DF2": [-23.6, -17.3, -12.9], "RPBE": [-23.7, -17.3, -12.9], "BEEF-vdW": [-22.8, -16.7, -12.3], "r²SCAN+rVV10": [-29.0, -21.7, -16.6], "range": [6.2, 5.0, 4.3]}}, "outward": {"no_single_barrier_or_rate": "On PET-MAD the route passes a minimum 3.1 eV under this state, at a depth of -0.5 Å, from which it has to climb 0.5 eV. If it is that deep, it would hold the atom, and the top's height wouldn't give the time that this way takes.", "top_over_this_state_eV": {"rev-vdW-DF2": 0.08, "RPBE": 0.12, "BEEF-vdW": 0.1, "r²SCAN+rVV10": 0.13, "range": "0.05 eV, 47% of their mean size"}}, "top_in_rev-vdW-DF2": {"depth_Å": 1.9, "height_over_the_clean_face's_outermost_atoms_Å": -2.01, "nearest_neighbours_Å": {"Co": [2.19, 2.29, 2.58], "Si": [2.32, 2.33, 2.45, 2.54, 2.54, 2.59, 2.64, 2.66]}, "bader_charge_e": -0.71, "largest_move_of_a_film_atom_Å": 0.45, "strain_energy_of_the_film_without_its_guests_on_the_structures_mesh_eV": 1.49, "wavenumbers_cm-1": "308 351", "it_and_its_neighbours_Å": "P 0.00 0.00 -2.01; Co -1.16 -1.86 -1.89; Co -1.11 1.19 -3.62; Si -2.28 0.28 -1.72; Si -0.52 -1.06 -4.02; Si 1.24 -2.09 -1.66; Si -0.41 2.49 -1.76; Si 1.09 1.18 -0.04; Co 1.77 -0.86 -3.68; Si 1.23 1.43 -3.79; Si 2.62 0.19 -1.75; Si -0.45 -1.08 0.38"}, "minima_on_its_two_sides_in_rev-vdW-DF2": {"outer": {"is": "with one of the film's atoms moved by over 1.5 Å", "depth_Å": -0.38, "eV_against_the_top_on_the_structures_mesh": -3.0}, "inner": {"is": "shallow", "depth_Å": 2.06, "eV_against_the_top_on_the_structures_mesh": -0.09}}}, "from the shallow state to the deep state": {"route": "PET-MAD's route has 12 saddles, of which DFT tried the highest 4.", "inward": {"no_single_barrier_or_rate": "In rev-vdW-DF2 on the structures' mesh, the route passes a minimum 3.45 eV under this state, at a depth of -1.9 Å, from which it has to climb 3.35 eV. That minimum would hold the atom, and the top's height wouldn't give the time that this way takes.", "top_over_this_state_eV": {"rev-vdW-DF2": 0.08, "RPBE": 0.12, "BEEF-vdW": 0.1, "r²SCAN+rVV10": 0.13, "range": "0.05 eV, 47% of their mean size"}}, "outward": {"no_single_barrier_or_rate": "In rev-vdW-DF2 on the structures' mesh, the route passes a minimum 3.35 eV under this state, at a depth of -1.9 Å, from which it has to climb 3.54 eV. That minimum would hold the atom, and the top's height wouldn't give the time that this way takes.", "top_over_this_state_eV": {"rev-vdW-DF2": 0.19, "RPBE": 0.18, "BEEF-vdW": 0.18, "r²SCAN+rVV10": 0.2, "range": "0.02 eV, 11% of their mean size"}}, "top_in_rev-vdW-DF2": {"depth_Å": 1.9, "height_over_the_clean_face's_outermost_atoms_Å": -2.01, "nearest_neighbours_Å": {"Co": [2.19, 2.29, 2.58], "Si": [2.32, 2.33, 2.45, 2.54, 2.54, 2.59, 2.64, 2.66]}, "bader_charge_e": -0.71, "largest_move_of_a_film_atom_Å": 0.45, "strain_energy_of_the_film_without_its_guests_on_the_structures_mesh_eV": 1.49, "wavenumbers_cm-1": "308 351", "it_and_its_neighbours_Å": "P 0.00 0.00 -2.01; Co -1.16 -1.86 -1.89; Co -1.11 1.19 -3.62; Si -2.28 0.28 -1.72; Si -0.52 -1.06 -4.02; Si 1.24 -2.09 -1.66; Si -0.41 2.49 -1.76; Si 1.09 1.18 -0.04; Co 1.77 -0.86 -3.68; Si 1.23 1.43 -3.79; Si 2.62 0.19 -1.75; Si -0.45 -1.08 0.38"}, "minima_on_its_two_sides_in_rev-vdW-DF2": {"outer": {"is": "shallow", "depth_Å": 2.06, "eV_against_the_top_on_the_structures_mesh": -0.09}, "inner": {"is": "with one of the film's atoms moved by over 1.5 Å", "depth_Å": -0.38, "eV_against_the_top_on_the_structures_mesh": -3.01}}}}, "run_times": ["rev-vdW-DF2 single points on a crystal at several volumes in VASP (3 atoms): 390 s on 16 vCPUs (AMD EPYC).", "RPBE single points on a crystal at several volumes in VASP (3 atoms): 37 s on 16 vCPUs (AMD EPYC).", "BEEF-vdW single points on a crystal at several volumes in VASP (3 atoms): 445 s on 16 vCPUs (AMD EPYC).", "r²SCAN+rVV10 single points on a crystal at several volumes in VASP (3 atoms): 148 s on 16 vCPUs (AMD EPYC).", "a search with the learned potential PET-MAD, 6 runs (72 to 73 atoms): 4 to 6,317 s each on 16 vCPUs (AMD EPYC, Intel Xeon).", "rev-vdW-DF2 relaxation of a slab in VASP, with the learned potential PET-MAD choosing the steps, 11 runs (72 to 73 atoms): 193 to 1,884 s each on 16 vCPUs (AMD EPYC).", "rev-vdW-DF2 single point on a slab in VASP, with Bader's charges by critic2, 6 runs (72 to 73 atoms): 430 to 688 s each on 16 vCPUs (AMD EPYC, Intel Xeon).", "RPBE, BEEF-vdW and r²SCAN+rVV10 single points on a slab in VASP, 6 runs (72 to 73 atoms): 2,186 to 4,572 s each on 16 vCPUs (AMD EPYC, Intel Xeon).", "rev-vdW-DF2 test for spin in VASP (72 atoms): 1,066 s on 16 vCPUs (AMD EPYC).", "rev-vdW-DF2 test for spin, force constants of a guest, and single point without it in VASP, 5 runs (73 atoms): 1,041 to 1,454 s each on 16 vCPUs (AMD EPYC, Intel Xeon).", "rev-vdW-DF2 search for a saddle in VASP, with the learned potential PET-MAD choosing the steps, 5 runs (73 atoms): 618 to 1,126 s each on 16 vCPUs (AMD EPYC, Intel Xeon).", "rev-vdW-DF2 relaxations from a saddle's two sides in VASP, with the learned potential PET-MAD choosing the steps, 2 runs (73 atoms): 1,428 to 2,374 s each on 16 vCPUs (AMD EPYC).", "rev-vdW-DF2 band between two minima in VASP, with the learned potential PET-MAD choosing the steps (73 atoms): 735 s on 32 vCPUs (AMD EPYC).", "rev-vdW-DF2 relaxation of a molecule, and its single points in four functionals, in VASP, 2 runs (2 to 4 atoms): 132 to 197 s each on 16 vCPUs (AMD EPYC)."]}